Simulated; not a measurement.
{"formula": "C2H3KN8O2", "space_group": "P-1", "property": "orbital make-up of the electronic states", "method": {"name": "r²SCAN+rVV10, with Löwdin's projections of the states", "program": "our DFT code", "known_error": "In our tests on 61 crystals, our DFT code and VASP agreed within 0.05 eV on a centre and 1 point on a share nine times in ten, but another choice of orbitals often changes a share by 10 to 60% of itself, and typically moves a centre by 0.1 eV, or by 0.3 for an early metal's d and 0.7 for a metal's p."}, "notes": ["Our DFT code projects the states on free atoms' orbitals, made orthogonal by Löwdin's method, and our own script averages over energy, so counts and shares are approximate.", "A shell's centre is the mean energy of the middle 80% of its filled states, over all its element's atoms, and its marks are the means around their 10% and 90% points. Its count includes its share of the bonds, so a formally empty shell has one too.", "Energies are from the valence-band top, and states are counted down to −12 eV, or −17 for K 3p. A shell may have gaps between its marks, so its centre is a mean and needn't be a level. Weight in a distant band can pull a mark far out, and the centre too.", "The shares of the highest filled and the lowest empty state are means over any states that are degenerate with them. Those within 0.3 eV can differ, since a flatter band nearby can outweigh that state.", "The rest of the states lies in shells that aren't named, such as most elements' outer s, or in no orbital, as between the atoms. Most metals' empty p shells aren't projected on, so their neighbours' counts and shares take in part of that weight.", "The remaining notes are on the crystal's structure and ground state.", "The gap in r²SCAN+rVV10 is typically 20 to 30% too narrow, by our tests."], "caution": "Some of these results are doubtful; see the notes after them.", "structure": {"cell": {"a": 4.584, "b": 6.789, "c": 11.375, "alpha": 83.32, "beta": 86.68, "gamma": 74.77}, "sites": [["K", "2i", 0.0827, 0.2133, 0.1132], ["C", "2i", 0.411, 0.7886, 0.5309], ["C", "2i", 0.4933, 0.2531, 0.6771], ["O", "2i", 0.2426, 0.3794, 0.8863], ["O", "2i", 0.3624, 0.8191, 0.0261], ["N", "2i", 0.2197, 0.3715, 0.6593], ["N", "2i", 0.2294, 0.8797, 0.616], ["N", "2i", 0.3312, 0.3339, 0.4262], ["N", "2i", 0.3304, 0.8239, 0.4141], ["N", "2i", 0.3581, 0.3183, 0.3092], ["N", "2i", 0.364, 0.8109, 0.2178], ["N", "2i", 0.3823, 0.808, 0.7156], ["N", "2i", 0.4981, 0.2544, 0.8805], ["H", "2i", 0.0889, 0.4284, 0.7281], ["H", "2i", 0.1218, 0.9282, 0.3951], ["H", "2i", 0.1439, 0.4061, 0.5751]], "relaxed_in": "r²SCAN+rVV10", "starting_structure": "a measured one from the Crystallography Open Database"}, "values": {"filled_shells": {"K 3p": {"electrons_per_atom": 6.0, "centre_eV": -11.62, "lower_mark_eV": -11.7, "upper_mark_eV": -11.3}, "C 2p": {"electrons_per_atom": 2.0, "centre_eV": -6.48, "lower_mark_eV": -10.7, "upper_mark_eV": -1.6}, "O 2p": {"electrons_per_atom": 4.5, "centre_eV": -3.5, "lower_mark_eV": -8.5, "upper_mark_eV": -1.1}, "N 2p": {"electrons_per_atom": 3.3, "centre_eV": -4.5, "lower_mark_eV": -9.6, "upper_mark_eV": -0.9}, "H 1s": {"electrons_per_atom": 0.5, "centre_eV": -8.03, "lower_mark_eV": -10.4, "upper_mark_eV": -5.5}}, "shares_within_0.3_eV_of_the_valence_band_top_percent": {"N 2p": 82, "C 2p": 11, "O 2p": 5, "the rest": 1}, "shares_within_0.3_eV_of_the_conduction_band_bottom_percent": {"N 2p": 52, "O 2p": 34, "C 2p": 10, "the rest": 4}, "shares_of_the_highest_filled_state_percent": {"N 2p": 82, "C 2p": 10, "O 2p": 7, "the rest": 1}, "shares_of_the_lowest_empty_state_percent": {"N 2p": 51, "O 2p": 33, "C 2p": 10, "the rest": 6}}, "ground_state": {"method": "r²SCAN+rVV10", "program": "our DFT code", "energy_above_hull_meV_per_atom": 365, "magnetic_order": "none"}, "notes_on_the_results": {"notes": ["What a shell has below the lowest energy that is counted, as in the 2s bands of N, O and F, is left out, so its count can be short. That limit may run through a band here, so the marks and centres of C 2p and H 1s may depend on it.", "The highest energy at which K 3p holds most of the states is −11.51 eV, and the next band begins 0.25 eV above that.", "The remaining notes are on the crystal's structure and ground state.", "Its volume ends 5% smaller than in the measured structure from which it began."]}, "run_times": {"this_property": ["Our DFT code, r²SCAN+rVV10 single point with density of states (32 atoms, 72 k-points, 585-point k-mesh for the density of states): 55 s on 16 vCPUs (AMD EPYC)."]}}